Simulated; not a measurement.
{"formula": "K3AgCu2F9", "space_group": "P-1", "property": "orbital make-up of the electronic states", "method": {"name": "r²SCAN+U (U = 3 eV on Cu), with Löwdin's projections of the states", "program": "our DFT code", "known_error": "In our tests on eleven compounds of Cr to Ni, VASP's U, which acts on other orbitals than our DFT code's, gave the d states 1 to 9 points more of the valence edge, in one made the lowest empty state another band's, and moved the d states' centre up by up to 0.4 eV and the anion's p down by up to 0.6 in the five where those were compared, while another choice of orbitals often changes a share by 10 to 60% of itself."}, "notes": ["Our DFT code projects the states on free atoms' orbitals, made orthogonal by Löwdin's method, and our own script averages over energy, so counts and shares are approximate.", "A shell's centre is the mean energy of the middle 80% of its filled states, over all its element's atoms, and its marks are the means around their 10% and 90% points. Its count includes its share of the bonds, so a formally empty shell has one too.", "What a shell has below the lowest energy that is counted, as in the 2s bands of N, O and F, is left out, so its count can be short.", "Energies are from the valence-band top, and states are counted down to −12 eV, or −17 for K 3p. A shell may have gaps between its marks, so its centre is a mean and needn't be a level. Weight in a distant band can pull a mark far out, and the centre too.", "The U lowers the filled states of the shell that it acts on and raises the empty ones, so these figures depend on its size.", "The shares of the highest filled and the lowest empty state are means over any states that are degenerate with them. Those within 0.3 eV can differ, since a flatter band nearby can outweigh that state.", "The rest of the states lies in shells that aren't named, such as most elements' outer s, or in no orbital, as between the atoms. Most metals' empty p shells aren't projected on, so their neighbours' counts and shares take in part of that weight.", "The remaining notes are on the crystal's structure and ground state.", "r²SCAN+U can choose the wrong magnetic order, or give one to a crystal that really has none.", "Where Cu is beyond divalent, the gap and the moments can be false: r²SCAN with a U gave both to LaCuO₃, whose films are paramagnetic metals (Wang et al., arXiv:2504.07369, 2025).", "With a U, an order of the d orbitals can distort a crystal far more than it really does."], "caution": "The crystal's structure or ground state is in some doubt; see the notes after the results.", "values": {"filled_shells": {"K 3p": {"electrons_per_atom": 6.0, "centre_eV": -11.55, "lower_mark_eV": -11.7, "upper_mark_eV": -11.4}, "Ag 4d": {"electrons_per_atom": 9.4, "centre_eV": -2.53, "lower_mark_eV": -5.1, "upper_mark_eV": -0.7}, "Cu 3d": {"electrons_per_atom": 9.1, "centre_eV": -3.57, "lower_mark_eV": -5.7, "upper_mark_eV": -1.4}, "F 2p": {"electrons_per_atom": 5.7, "centre_eV": -3.38, "lower_mark_eV": -5.4, "upper_mark_eV": -1.8}}, "shares_within_0.3_eV_of_the_valence_band_top_percent": {"F 2p": 43, "Cu 3d": 29, "Ag 4d": 25, "the rest": 3}, "shares_within_0.3_eV_of_the_conduction_band_bottom_percent": {"Ag 4d": 49, "F 2p": 38, "Cu 3d": 10, "the rest": 3}, "shares_of_the_highest_filled_state_percent": {"F 2p": 48, "Ag 4d": 26, "Cu 3d": 24, "the rest": 2}, "shares_of_the_lowest_empty_state_percent": {"Ag 4d": 53, "F 2p": 34, "Cu 3d": 10, "the rest": 4}}, "structure": {"cell": {"a": 5.752, "b": 5.847, "c": 7.214, "alpha": 89.11, "beta": 89.45, "gamma": 60.76}, "sites": [["K", "1a", 0, 0, 0], ["K", "2i", 0.3475, 0.3245, 0.673], ["Ag", "1b", 0, 0, 0.5], ["Cu", "2i", 0.317, 0.3437, 0.1558], ["F", "1c", 0, 0.5, 0], ["F", "1d", 0.5, 0, 0], ["F", "1e", 0.5, 0.5, 0], ["F", "2i", 0.1332, 0.198, 0.3142], ["F", "2i", 0.1367, 0.6871, 0.3138], ["F", "2i", 0.4009, 0.7944, 0.6769]], "relaxed_in": "r²SCAN+U (U = 3 eV on Cu)", "starting_structure": "a calculated one from the Alexandria database"}, "ground_state": {"method": "r²SCAN+U", "program": "our DFT code", "energy_above_hull_meV_per_atom": 20, "magnetic_order": "antiferromagnetic"}, "notes_on_the_results": {"notes": ["The highest energy at which K 3p holds most of the states is −11.32 eV, and the next band begins 4.35 eV above that.", "The remaining notes are on the crystal's structure and ground state.", "The crystal's relaxation began in space group P-3m1 with 15 atoms in the primitive cell, and didn't keep that symmetry.", "The electrons with a U may settle in several states, and this is the lowest that a search found in this cell.", "The crystal has moments on Ag, which has no U, and in our tests on such compounds the gap in r²SCAN+U was typically a third of HSE06's."]}, "run_times": {"this_property": ["Our DFT code, r²SCAN+U single point with density of states (30 atoms, 60 k-points, 480-point k-mesh for the density of states, spin-polarised): 6.3 min on 16 vCPUs (Intel Xeon)."]}}